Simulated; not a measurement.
{"title": "Zn dissolved in Ta₂N", "series": ["Guests in Ta₂N, between the sites", "Guests in Ta₂N, on the N site", "Guests in Ta₂N, on the Ta site", "Zn in conducting nitrides, between the sites", "Zn in conducting nitrides, on a metal's site", "Zn in conducting nitrides, on a non-metal's site"], "method": "Plane-wave PAW DFT in our DFT code, in a neutral periodic cell of the ideal crystal, of fixed size, at 0 K, with no zero-point energy or spin–orbit coupling. The learned potential PET-OMat-S 1.0 proposed starting structures, and gives none of the values. r²SCAN relaxed them with quicker settings: a 2×2×2 k-mesh, a smearing of 0.2 eV, coarser grids, larger cores for a host's late metals, and plane waves that fade out around 390 eV. r²SCAN's energies are single points at those structures, on a 6×6×6 mesh (interpolated from a coarser one) with that cutoff at 510 eV and a search for lower electronic and magnetic states, and are extrapolated from a smearing of 0.1 eV to none. PBEsol, RPBE and optB86b-vdW gave single points on the coarse mesh, with spin only where r²SCAN has moments and with those structures stretched to each one's own lattice, and take r²SCAN's correction for the mesh. Tantalum has 13 valence electrons.", "definitions": "A solution energy is that of putting one guest atom in the crystal, and is positive where that costs energy. The guest comes from hexagonal close-packed Zn. A removed host atom goes to a reservoir at either of two limits. Each is where the host meets that pure element (body-centred cubic Ta; N₂ gas) or, if that comes first, where the other element's vacancies cost nothing. Each method has its own limits, which are named as in r²SCAN. These are outer bounds, which ignore antisites, the host's other compounds and any that the guest would form. A relaxation volume is by how much the defect would swell the crystal at a fixed shape (which the bulk modulus also assumes), from the cell's pressure. The strain energy is roughly what that swelling would take off the solution energy, and hasn't been taken off. A route's highest saddle includes the making of any vacancy, and so is its activation energy in equilibrium, along its easiest direction. Routes and sites that aren't listed aren't compared, and may be lower.", "known_errors": "These solution energies haven't been checked against measurements. Interstitials' barriers in compounds haven't been checked against measurements. In compounds, activation energies were on average 51% off the measured ones, and 9 of 10 were too high. That misses our mark for the values. In tests, a final mesh 1.6 times as dense moved 9 solution energies by 0.03 eV on average (0.9% of their size, and 0.06 eV at most). Cells of twice the size moved 15 solution energies by 0.05 eV on average (1.4% of their size, and 0.19 eV at most). VASP in our DFT code's place moved 9 solution energies by 0.01 eV on average (0.3% of their size, and 0.03 eV at most).", "host": {"name": "Ta₂N", "structure": "ε-Fe₂N type, a hexagonal metal with half its octahedral holes filled", "space_group": "P-31m (162)", "r²SCAN lattice constants, Å": [5.29, 5.29, 4.931], "r²SCAN bulk modulus, GPa": 298, "supercell": "108 sites, at least 11.67 Å from their images", "formation energy, eV per atom": {"r²SCAN": -1.03, "PBEsol": -1.06, "RPBE": -0.78, "optB86b-vdW": -1.03}, "r²SCAN mean Bader charges, e": {"Ta": 0.93, "N": -1.86}, "r²SCAN chemical potentials, in eV from the pure elements'": {"Ta-rich": {"Ta": 0.0, "N": -3.09}, "N-rich": {"Ta": -1.54, "N": 0.0}}}, "sites": {"on the Ta site": {"solution energy, eV": {"against pure Ta": {"r²SCAN": 2.3, "PBEsol": 2.38, "RPBE": 2.18, "optB86b-vdW": 2.32}, "Ta-rich": {"r²SCAN": 2.3, "PBEsol": 2.38, "RPBE": 2.18, "optB86b-vdW": 2.32}, "N-rich": {"r²SCAN": 0.76, "PBEsol": 0.79, "RPBE": 1.0, "optB86b-vdW": 0.77}}, "agreement": "r²SCAN, PBEsol, RPBE and optB86b-vdW put its value against pure Ta from 2.18 to 2.38 eV, a spread of 9% of r²SCAN's value.", "in r²SCAN": {"guest's nearest atoms' distances, Å": {"N": [2.28, 2.31, 2.31], "Ta": [2.81, 2.87, 2.87, 2.93, 2.93]}, "guest's Bader charge, e": 0.31, "guest's Bader volume, Å³": 12.4, "guest's moment, μB": 0.0, "relaxation volume, Å³": -0.5, "those distances in the perfect crystal, Å": {"N": [2.14, 2.16, 2.16]}, "guest's distance from the site, Å": 0.22, "largest move of a host atom, Å": 0.14, "strain energy of the fixed cell, eV": 0.0, "atoms around the guest (x y z from it, Å)": "N 1.99 0.00 1.12; N -0.80 -1.59 -1.47; N -0.80 1.59 -1.47; Ta -1.66 0.00 2.27; Ta 1.00 -1.52 2.22; Ta 1.00 1.52 2.22; Ta -2.50 -1.53 -0.20; Ta -2.50 1.53 -0.20; Ta 0.10 -3.05 -0.20; Ta 0.10 3.05 -0.20; Ta -1.67 0.00 -2.63; Ta 2.74 -1.51 -0.16; Ta 2.74 1.51 -0.17; Ta 0.94 -1.52 -2.68; Ta 0.94 1.53 -2.68"}}, "on the N site": {"solution energy, eV": {"against pure N": {"r²SCAN": 6.74, "PBEsol": 6.95, "RPBE": 6.12, "optB86b-vdW": 6.83}, "Ta-rich": {"r²SCAN": 3.65, "PBEsol": 3.78, "RPBE": 3.77, "optB86b-vdW": 3.73}, "N-rich": {"r²SCAN": 6.74, "PBEsol": 6.95, "RPBE": 6.12, "optB86b-vdW": 6.83}}, "agreement": "r²SCAN, PBEsol, RPBE and optB86b-vdW put its value against pure N from 6.12 to 6.95 eV, a spread of 12% of r²SCAN's value.", "in r²SCAN": {"guest's nearest atoms' distances, Å": {"Ta": [2.39, 2.39, 2.39, 2.39, 2.39, 2.39]}, "guest's Bader charge, e": -1.35, "guest's Bader volume, Å³": 15.3, "guest's moment, μB": 0.0, "relaxation volume, Å³": 14.6, "those distances in the perfect crystal, Å": {"Ta": [2.16, 2.16, 2.16, 2.16, 2.16, 2.16]}, "guest's distance from the site, Å": 0.0, "largest move of a host atom, Å": 0.27, "strain energy of the fixed cell, eV": 0.14, "atoms around the guest (x y z from it, Å)": "Ta -1.10 -1.60 -1.39; Ta -1.94 -0.14 1.39; Ta 1.94 -0.14 -1.39; Ta -0.84 1.75 -1.39; Ta 1.10 -1.60 1.39; Ta 0.84 1.75 1.39; N -2.71 -1.56 0.00; N 2.71 -1.56 0.00; N 0.00 3.12 0.00", "each Wyckoff site's energy over the lowest, with the quicker settings, eV": [["1a", 1.0], ["2d", 0.0]]}}, "added, as an interstitial": {"solution energy, eV": {"r²SCAN": 5.52, "PBEsol": 5.48, "RPBE": 5.55, "optB86b-vdW": 5.33}, "agreement": "r²SCAN, PBEsol, RPBE and optB86b-vdW put it from 5.33 to 5.55 eV, a spread of 4% of r²SCAN's value.", "in r²SCAN": {"form": "The guest is on a site of N, 0.23 Å from its centre. An atom of N (2.7 Å from the guest) lies off the sites, 2.17 Å from an atom of Ta.", "guest's nearest atoms' distances, Å": {"Ta": [2.35, 2.35, 2.35, 2.42, 2.42, 2.42], "N": [2.65]}, "guest's Bader charge, e": -1.19, "guest's Bader volume, Å³": 14.6, "guest's moment, μB": 0.0, "relaxation volume, Å³": 16.9, "atoms around the guest (x y z from it, Å)": "Ta -0.85 1.83 -1.20; Ta 2.01 -0.18 -1.20; Ta -1.16 -1.65 -1.20; Ta 0.85 1.68 1.53; Ta 1.03 -1.57 1.53; Ta -1.88 -0.11 1.53; N 0.00 0.00 2.65; N 0.02 3.14 0.24; N 2.71 -1.59 0.24; N -2.73 -1.55 0.24", "strain energy of the fixed cell, eV": 0.19}}}, "compared": {"Ta-rich": {"lowest of these sites": {"r²SCAN": "Ta site", "PBEsol": "Ta site", "RPBE": "Ta site", "optB86b-vdW": "Ta site"}, "each route's highest saddle over the guest on its lowest site, eV": {"as an interstitial": {"r²SCAN": 4.72, "PBEsol": 4.53, "RPBE": 4.73, "optB86b-vdW": 4.41}, "by Ta vacancies": {"r²SCAN": 5.93, "PBEsol": 6.18, "RPBE": 5.42, "optB86b-vdW": 5.97}}, "lowest of these routes": {"r²SCAN": "as an interstitial", "PBEsol": "as an interstitial", "RPBE": "as an interstitial", "optB86b-vdW": "as an interstitial"}}, "N-rich": {"lowest of these sites": {"r²SCAN": "Ta site", "PBEsol": "Ta site", "RPBE": "Ta site", "optB86b-vdW": "Ta site"}, "each route's highest saddle over the guest on its lowest site, eV": {"as an interstitial": {"r²SCAN": 6.26, "PBEsol": 6.12, "RPBE": 5.91, "optB86b-vdW": 5.96}, "by Ta vacancies": {"r²SCAN": 4.39, "PBEsol": 4.6, "RPBE": 4.25, "optB86b-vdW": 4.42}}, "lowest of these routes": {"r²SCAN": "by Ta vacancies", "PBEsol": "by Ta vacancies", "RPBE": "by Ta vacancies", "optB86b-vdW": "by Ta vacancies"}}}, "run_times": ["r²SCAN relaxation of the perfect supercell, in our DFT code (108 atoms): 62 s on 16 vCPUs (AMD EPYC).", "r²SCAN single points at the full cutoff, on the fine mesh with a search for lower electronic states, and on the coarse mesh, in our DFT code, 8 runs (108 to 109 atoms): 356 to 1,218 s each on 32 vCPUs (AMD EPYC, Intel Xeon).", "single points in PBEsol, RPBE, optB86b-vdW, in our DFT code, 4 runs (108 to 109 atoms): 112 to 968 s each on 8 vCPUs (AMD EPYC, AMD EPYC 9755, Intel Xeon).", "relaxations of a reference crystal or molecule in each functional, in our DFT code, 8 runs (1 to 9 atoms): 5 to 60 s each on 8 vCPUs (AMD EPYC).", "a search for single sites' forms with the learned potential PET-OMat-S 1.0, which only proposes structures, 2 runs (108 atoms): 71 to 101 s each on 4 vCPUs (Intel Xeon).", "r²SCAN relaxations of one site, in our DFT code, 2 runs (108 atoms): 132 to 298 s each on 8 vCPUs (Intel Xeon).", "a search for forms and paths with the learned potential PET-OMat-S 1.0, which only proposes structures (109 atoms): 2,180 s on 8 vCPUs (AMD EPYC).", "a stretch of the search for the lowest path, which is many r²SCAN relaxations and elastic bands, in our DFT code, 7 runs (109 atoms): 4 to 4,394 s each on 16 vCPUs (AMD EPYC, Intel Xeon)."]}